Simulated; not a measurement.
{"material": "amorphous Ba₄₅Te₅₅ oxide", "nominal_atomic_percent": {"Ba": 17.65, "O": 60.78, "Te": 21.57}, "how_its_cells_were_made": "The learned potential PET-MAD-S 1.6 cooled 6 melts of about 102 atoms (starting temperature 3600 to 3900 K) at 78 to 86 K/ps, with its pressure corrected to DFT's, to 45% of their starting temperature, and then to 300 K in a few ps. VASP, in r²SCAN+rVV10 without spin, then relaxed each glass's atoms and volume at 0 K. Springs kept the hot anions from pairing. So fast a quench leaves more disorder than a real glass has, and the composition may really crystallise or unmix.", "cell": "Number 1 of 6. One cell's values scatter about the glass's.", "atoms_in_the_cell": {"Ba": 18, "O": 62, "Te": 22}, "structure": {"method": "A learned potential's quench, last relaxed in r²SCAN+rVV10 by our DFT code.", "cubic_cell_side_angstrom": 12.562, "positions_angstrom": {"Ba": [[1.16, 11.59, 5.02], [8.94, 0.83, 12.42], [0.17, 5.48, 8.22], [9.13, 8.71, 0.97], [5.15, 7.58, 1.04], [6.59, 9.97, 10.2], [12.27, 10.97, 10.26], [8.41, 5.8, 7.54], [0.71, 1.53, 12.37], [10.85, 6.49, 4.49], [5.98, 11.85, 6.25], [2.24, 4.99, 0.8], [4.21, 5.47, 9.14], [5.04, 4.79, 5.07], [1.87, 1.75, 8.22], [8.07, 2.71, 3.89], [1.44, 9.27, 1.31], [9.9, 4.72, 0.63]], "O": [[8.8, 1.51, 9.81], [1.32, 11.72, 7.99], [2.94, 7.17, 2.33], [0.39, 7.09, 6.08], [1.8, 6.31, 9.98], [5.16, 6.76, 6.88], [11.37, 12.15, 0.18], [4.06, 0.03, 8.07], [4.17, 10.73, 10.68], [0.0, 3.01, 6.77], [7.3, 11.99, 8.52], [0.29, 3.4, 10.04], [12.48, 3.59, 1.34], [6.74, 9.62, 0.5], [5.86, 2.19, 5.96], [10.51, 4.64, 6.51], [10.28, 1.86, 2.01], [7.75, 5.64, 4.97], [7.69, 6.53, 0.22], [2.51, 4.13, 6.56], [6.46, 12.27, 12.44], [2.84, 7.5, 12.21], [5.81, 7.04, 3.57], [3.51, 3.77, 11.36], [2.93, 2.2, 1.34], [8.55, 7.99, 10.39], [0.64, 11.94, 2.41], [10.48, 4.33, 3.15], [8.34, 3.01, 6.8], [7.8, 0.14, 4.4], [0.14, 8.53, 8.44], [1.79, 1.59, 5.31], [5.34, 9.44, 7.72], [6.2, 4.41, 7.68], [2.76, 7.96, 7.34], [4.24, 2.83, 8.9], [5.4, 2.55, 2.84], [0.44, 8.55, 11.34], [8.28, 11.42, 1.86], [8.72, 7.61, 3.21], [10.56, 6.99, 12.06], [7.65, 3.49, 1.32], [0.52, 6.34, 3.15], [9.37, 11.31, 10.33], [10.47, 2.14, 4.94], [3.32, 10.69, 6.26], [11.72, 0.94, 9.77], [6.95, 10.11, 3.92], [11.49, 9.97, 5.84], [8.66, 10.6, 6.07], [3.97, 10.4, 0.92], [11.4, 9.81, 1.74], [2.97, 3.55, 3.77], [2.67, 1.19, 10.64], [4.99, 4.97, 1.36], [10.68, 2.74, 11.71], [5.84, 7.09, 10.67], [1.61, 8.88, 4.1], [10.48, 6.19, 9.35], [6.42, 4.39, 11.47], [9.62, 7.91, 6.47], [1.7, 11.29, 11.98]], "Te": [[3.54, 11.68, 12.14], [5.89, 3.52, 0.66], [10.03, 9.65, 6.96], [2.04, 7.05, 3.96], [3.1, 11.02, 8.15], [7.35, 7.45, 4.5], [10.46, 7.74, 10.37], [11.61, 2.85, 2.87], [3.64, 1.92, 3.02], [0.94, 8.72, 6.77], [11.39, 11.66, 1.99], [2.08, 8.05, 10.6], [4.25, 2.21, 10.67], [11.11, 2.72, 9.9], [7.36, 6.08, 11.02], [10.55, 2.77, 6.67], [1.36, 3.41, 5.27], [6.33, 11.2, 1.39], [9.07, 12.47, 8.88], [8.54, 11.07, 3.93], [6.62, 2.6, 7.62], [4.46, 8.43, 6.42]]}}, "density": {"method": "The volume that VASP's r²SCAN+rVV10 gave after the learned potential's quench.", "known_error": "It was 4% from the measured density (root mean square) in 45 oxide glasses and dense films.", "g_per_cm3": 5.25}, "thermal_conductivity": {"method": "Calculated by the harmonic theory of Allen and Feldman, in r²SCAN+rVV10 without spin, by our plane-wave PAW DFT code. That relaxed the cell's atoms again at its volume, to 0.003 eV/Å, and found its force constants by perturbation theory, at 500 eV and Γ. They were interpolated to 4×4×4 wavevectors, with the long-ranged forces of the Born charges. A mode's diffusivity sums its couplings to the others by the heat flux, and we gave that sum's delta function a Gaussian's standard deviation of 0.62 meV, which is four spacings of the lower half of the modes. The modes have Bose–Einstein statistics, and the structure is frozen at every temperature. Anharmonicity, the long free paths of sound waves, any electrons' heat and a film's interfaces are left out.", "known_error": "It usually reads low, and it failed its check on films. For about 55 bulk oxide glasses at room temperature, it gave a median 0.8 of the measured value, and 0.65 to 1.1 for eight in ten. About a quarter of those were measured as diffusivities, which we multiplied by our own heat capacities. For 19 oxide and nitride films the median was 0.8 too, but that range was 0.5 to 1.6, and it predicted the changes between one laboratory's films no better than assuming none. In–Zn and In–Ga–Zn oxides read 0.45 to 0.75, and no oxide of Hf or Zr could be checked. Other temperatures are nearly unchecked, and the cold values can be much lower still, as Si₃N₄'s was at 100 K.", "cautions": ["Some of these results are doubtful; see the notes after them."], "at_300_k_w_per_m_k": 0.386, "along_x_y_and_z_at_300_k_w_per_m_k": [0.429, 0.333, 0.397], "by_temperature_w_per_m_k": {"100 K": 0.275, "150 K": 0.321, "200 K": 0.351, "250 K": 0.371, "300 K": 0.386, "400 K": 0.406, "500 K": 0.416, "600 K": 0.423}, "notes_on_the_results": {"cautions": ["In this cell, some interpolated modes away from Γ are imaginary, and are left out."]}}, "dielectric_response": {"method": "Perturbation theory in r²SCAN+rVV10 by our DFT code, on a shifted 2×2×2 mesh, with the ions' part from the harmonic modes at Γ. One soft mode can dominate that part in a cell.", "known_error": "These weren't themselves checked against measurements. In 356 oxide cells both constants were a median 2% above those of a method in VASP, whose static constant erred by about 25% against measured oxides. That one was 1.6 to 1.8 times too high for five of nine films with much La or Zr, and only 0.4 to 0.6 of the four highest measured constants, those of Nb₂O₅, SrTa₂O₆, LaLuO₃ and a bismuth borate.", "electronic_dielectric_constant": 3.56, "static_dielectric_constant": 16.5, "mean_born_charges_e": {"Ba": 2.78, "O": -1.92, "Te": 3.14}}, "run_times": ["r²SCAN+rVV10 relaxation, perturbation theory with a field and Allen–Feldman sums in our DFT code (102 atoms): 944 s on 16 vCPUs (AMD EPYC)."]}